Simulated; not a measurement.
{"series": "Core levels after a step on α-cristobalite SiO₂(101) with 4.9 single silanols per nm²: first MCl₃ binds at O–H and loses Cl as HCl; and in this step NH₃ replaces the grafted group's Cl with NH₂, releasing HCl", "what_changes": "the central atom M", "about": "These values are gathered from the members' own records, and the series may have further members that aren't given here. A pair of members is compared in the methods that have both. The methods disagree on it if two put it in opposite orders, each by more than any stated margin, and it's otherwise too close to tell if one is within that margin. Signs are counted likewise. A percentage is null where the mean size is within the margin. Agreement between methods doesn't show that they're right.", "quantities": [{"quantity": "Cl 2p3/2 binding energy from the clean face's vacuum level, in eV", "methods_and_checks": ["Plane-wave PAW DFT in VASP 6.6.1, as the difference of total energies with and without a core hole, corrected on a surface for the hole's periodic images. Each functional takes the same structure, which r²SCAN+rVV10 in our DFT code relaxed, mostly from a learned potential's proposal. Each element's binding energies are tied to one measured line, so the functionals' agreement on their size shows little, and it's their changes between members that test them. The runs have a frozen core, and on our test molecules r²SCAN's 2p shifts of Al, Si, P and S were on average 6 to 7% larger than all-electron PySCF's, by up to 0.6 eV, and some metals' were off by as large a share or more. A small shift whose initial- and final-state parts nearly cancel can be off by a larger one. A member with unlike atoms of an element gives the sort that its note names. Unless the quantity names an element, that atom can be of another element from one member to the next, as the one that binds comes first. Outside metals each face has its own zero, its vacuum level, so a change of binding energy between faces includes that of their potentials, and spectra wouldn't show it as it stands. Members can differ in their site and coverage, and their own records have the known errors."], "members": [{"member": "Al", "note": "2p3/2 of Cl in AlClH2N, bonded to Al; its sort is unchecked against measurements", "r²SCAN": 205.06, "HSE06": 205.06, "PBEsol": 205.08}, {"member": "B", "note": "2p3/2 of Cl in BClH2N, bonded to B; its own record has a doubt; its sort is unchecked against measurements", "r²SCAN": 205.82, "HSE06": 205.84, "PBEsol": 205.79}], "agreement": {"margin": 0.1, "all methods": {"on_each_member's_sign": {"agree": 2, "disagree": 0}, "on_each_pair's_order": {"agree": 1, "disagree": 0}}, "HSE06 against r²SCAN": {"on_each_member's_sign": {"agree": 2, "disagree": 0}, "on_each_pair's_order": {"agree": 1, "disagree": 0}, "mean_difference": 0.01, "mean_absolute_difference_as_percent_of_the_mean_size": 0.0, "mean_absolute_difference_in_changes_between_members_as_percent_of_their_mean_size": 2.6}, "PBEsol against r²SCAN": {"on_each_member's_sign": {"agree": 2, "disagree": 0}, "on_each_pair's_order": {"agree": 1, "disagree": 0}, "mean_difference": -0.005, "mean_absolute_difference_as_percent_of_the_mean_size": 0.0, "mean_absolute_difference_in_changes_between_members_as_percent_of_their_mean_size": 6.6}}}, {"quantity": "N 1s binding energy from the clean face's vacuum level, in eV", "methods_and_checks": ["Plane-wave PAW DFT in VASP 6.6.1, as the difference of total energies with and without a core hole, corrected on a surface for the hole's periodic images. Each functional takes the same structure, which r²SCAN+rVV10 in our DFT code relaxed, mostly from a learned potential's proposal. Each element's binding energies are tied to one measured line, so the functionals' agreement on their size shows little, and it's their changes between members that test them. The runs have a frozen core, and on our test molecules r²SCAN's 2p shifts of Al, Si, P and S were on average 6 to 7% larger than all-electron PySCF's, by up to 0.6 eV, and some metals' were off by as large a share or more. A small shift whose initial- and final-state parts nearly cancel can be off by a larger one. A member with unlike atoms of an element gives the sort that its note names. Unless the quantity names an element, that atom can be of another element from one member to the next, as the one that binds comes first. Outside metals each face has its own zero, its vacuum level, so a change of binding energy between faces includes that of their potentials, and spectra wouldn't show it as it stands. Members can differ in their site and coverage, and their own records have the known errors."], "members": [{"member": "Al", "note": "1s of N in AlClH2N, bonded to 2 H and Al; its sort is unchecked against measurements", "r²SCAN": 404.25, "HSE06": 404.26, "PBEsol": 404.32}, {"member": "B", "note": "1s of N in BClH2N, bonded to 2 H and B; its own record has a doubt; its sort is unchecked against measurements", "r²SCAN": 405.09, "HSE06": 405.13, "PBEsol": 405.1}], "agreement": {"margin": 0.1, "all methods": {"on_each_member's_sign": {"agree": 2, "disagree": 0}, "on_each_pair's_order": {"agree": 1, "disagree": 0}}, "HSE06 against r²SCAN": {"on_each_member's_sign": {"agree": 2, "disagree": 0}, "on_each_pair's_order": {"agree": 1, "disagree": 0}, "mean_difference": 0.025, "mean_absolute_difference_as_percent_of_the_mean_size": 0.0, "mean_absolute_difference_in_changes_between_members_as_percent_of_their_mean_size": 3.6}, "PBEsol against r²SCAN": {"on_each_member's_sign": {"agree": 2, "disagree": 0}, "on_each_pair's_order": {"agree": 1, "disagree": 0}, "mean_difference": 0.04, "mean_absolute_difference_as_percent_of_the_mean_size": 0.0, "mean_absolute_difference_in_changes_between_members_as_percent_of_their_mean_size": 7.1}}}, {"quantity": "shift from the substrate's own line, of a surface atom that the species has changed, in eV", "methods_and_checks": ["Plane-wave PAW DFT in VASP 6.6.1, as the difference of total energies with and without a core hole, corrected on a surface for the hole's periodic images. Each functional takes the same structure, which r²SCAN+rVV10 in our DFT code relaxed, mostly from a learned potential's proposal. Each element's binding energies are tied to one measured line, so the functionals' agreement on their size shows little, and it's their changes between members that test them. The runs have a frozen core, and on our test molecules r²SCAN's 2p shifts of Al, Si, P and S were on average 6 to 7% larger than all-electron PySCF's, by up to 0.6 eV, and some metals' were off by as large a share or more. A small shift whose initial- and final-state parts nearly cancel can be off by a larger one. A member with unlike atoms of an element gives the sort that its note names. Unless the quantity names an element, that atom can be of another element from one member to the next, as the one that binds comes first. Outside metals each face has its own zero, its vacuum level, so a change of binding energy between faces includes that of their potentials, and spectra wouldn't show it as it stands. Members can differ in their site and coverage, and their own records have the known errors."], "members": [{"member": "Al", "note": "1s of surface O bonded to Si, and to Al of the species; its sort is unchecked against measurements", "r²SCAN": -0.93, "HSE06": -0.95, "PBEsol": -0.88}, {"member": "B", "note": "1s of surface O bonded to Si, and to B of the species; its own record has a doubt; its sort is unchecked against measurements", "r²SCAN": 0.41, "HSE06": 0.39, "PBEsol": 0.42}], "agreement": {"margin": 0.1, "all methods": {"on_each_member's_sign": {"agree": 2, "disagree": 0}, "on_each_pair's_order": {"agree": 1, "disagree": 0}}, "HSE06 against r²SCAN": {"on_each_member's_sign": {"agree": 2, "disagree": 0}, "on_each_pair's_order": {"agree": 1, "disagree": 0}, "mean_difference": -0.02, "mean_absolute_difference_as_percent_of_the_mean_size": 3.0, "mean_absolute_difference_in_changes_between_members_as_percent_of_their_mean_size": 0.0}, "PBEsol against r²SCAN": {"on_each_member's_sign": {"agree": 2, "disagree": 0}, "on_each_pair's_order": {"agree": 1, "disagree": 0}, "mean_difference": 0.03, "mean_absolute_difference_as_percent_of_the_mean_size": 4.5, "mean_absolute_difference_in_changes_between_members_as_percent_of_their_mean_size": 3.0}}}]}